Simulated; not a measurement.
{"formula": "CePS", "space_group": "Pnma", "property": "orbital make-up of the electronic states", "method": {"name": "r²SCAN, with Löwdin's projections of the states", "program": "our DFT code", "known_error": "In our tests on 61 crystals, our DFT code and VASP agreed within 0.05 eV on a centre and 1 point on a share nine times in ten, but another choice of orbitals often changes a share by 10 to 60% of itself, and typically moves a centre by 0.1 eV, or by 0.3 for an early metal's d and 0.7 for a metal's p."}, "notes": ["Our DFT code projects the states on free atoms' orbitals, made orthogonal by Löwdin's method, and our own script averages over energy, so counts and shares are approximate.", "A shell's centre is the mean energy of the middle 80% of its filled states, over all its element's atoms, and its marks are the means around their 10% and 90% points. Its count includes its share of the bonds, so a formally empty shell has one too.", "Energies are from the Fermi level, and states are counted down to −12 eV, or −17 for Ce 5d, P 3p and S 3p. A shell may have gaps between its marks, so its centre is a mean and needn't be a level. Weight in a distant band can pull a mark far out, and the centre too.", "Densities of states are of both spins, and are converged to about 5%, except beside narrow peaks and in dips. Those at the Fermi level are averaged over about 0.1 eV, so beside a steep edge they take in its tail.", "The rest of the states lies in shells that aren't named, such as most elements' outer s, or in no orbital, as between the atoms. Most metals' empty p shells aren't projected on, so their neighbours' counts and shares take in part of that weight.", "The d shell of Ce is wide enough to take in part of the neighbours' states, so its weight in the filled states and at the Fermi level can be too high.", "These states are calculated without spin–orbit coupling, which would split Ce 4f.", "The remaining notes are on the crystal's structure and ground state.", "r²SCAN leaves the 4f electron of trivalent Ce at the Fermi level, which can make an insulator a metal. A partly filled 4f shell has several states in r²SCAN, and a calculation can end in one that is up to 0.1 eV per atom above the lowest.", "r²SCAN can give a metal moments that are too large, or that the real one lacks, and can choose the wrong order."], "caution": "Some of these results are doubtful; see the notes after them.", "values": {"filled_shells": {"Ce 5d": {"electrons_per_atom": 1.9, "centre_eV": null, "lower_mark_eV": null, "upper_mark_eV": -1.6}, "Ce 4f": {"electrons_per_atom": 1.2, "centre_eV": -0.54, "lower_mark_eV": -2.8, "upper_mark_eV": -0.1}, "P 3p": {"electrons_per_atom": 3.4, "centre_eV": null, "lower_mark_eV": null, "upper_mark_eV": -1.6}, "S 3p": {"electrons_per_atom": 4.6, "centre_eV": -3.45, "lower_mark_eV": -4.7, "upper_mark_eV": -2.3}}, "states_at_the_fermi_level_per_eV_per_atom": 0.17, "mean_states_per_eV_per_atom_in_ranges_from_the_fermi_level": {"−1.5 to 0 eV": 0.34, "−0.3 to 0 eV": 0.55, "0 to 0.3 eV": 0.097, "0 to 1.5 eV": 1.55}, "shares_at_the_fermi_level_percent": {"Ce 4f": 90, "Ce 5d": 5, "P 3p": 2, "S 3p": 1, "the rest": 1}, "states_at_the_fermi_level_per_eV_per_atom_of_its_element": {"Ce 5d": 0.027, "Ce 4f": 0.45, "P 3p": 0.011, "S 3p": 0.006}}, "structure": {"cell": {"a": 5.634, "b": 5.562, "c": 17.093}, "sites": [["Ce", "4c", 0.016, 0.25, 0.1372], ["Ce", "4c", 0.4821, 0.25, 0.8515], ["P", "8d", 0.1922, 0.0471, 0.5027], ["S", "4c", 0.0133, 0.25, 0.3118], ["S", "4c", 0.4865, 0.25, 0.6805]], "relaxed_in": "r²SCAN", "starting_structure": "a calculated one from the Materials Project"}, "ground_state": {"method": "r²SCAN", "program": "our DFT code", "energy_above_hull_meV_per_atom": 0, "magnetic_order": "ferromagnetic", "kind_of_order_is_decided_in_this_method": false}, "notes_on_the_results": {"notes": ["Part of Ce 5d lies far down, among the s bands, which pull its lower mark down to −11.9 eV, and can pull its centre too, which comes out at −4.34 eV, so neither is given as a value.", "Part of P 3p lies far down, among the s bands, which pull its lower mark down to −8.6 eV, and can pull its centre too, which comes out at −3.94 eV, so neither is given as a value.", "Averaged over about 0.1 eV, the curve that gives the ranges' means has 0.330 at its own Fermi level, so the figures at the Fermi level depend much on how the states are smeared and sampled.", "Within 1.5 eV of the Fermi level the density of states, per eV and atom and averaged over about 0.1 eV, is highest (5.16) at the upper end of that range. Unaveraged, it is under 0.002, as in a gap or a very light band, from about −0.80 to −0.50 eV.", "The remaining notes are on the crystal's structure and ground state.", "The magnetic order is undecided, since the lowest states are too close to rank with confidence.", "The ground state's bands, in r²SCAN, touch or overlap only slightly, and that functional can close a real gap."]}, "run_times": {"this_property": ["Our DFT code, r²SCAN single point with density of states (24 atoms, 147 k-points, 576-point k-mesh for the density of states, spin-polarised): 4.1 min on 16 vCPUs (AMD EPYC)."]}}